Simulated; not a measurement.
{"formula": "C12H11NO2S2", "space_group": "P-1", "property": "spin–orbit splittings at the band edges", "method": {"name": "r²SCAN with spin–orbit coupling", "program": "dft", "known_error": "In our tests on 11 semiconductors with no atom heavier than tellurium, r²SCAN's split-off energies were typically 5% under the measured ones (in Carrier and Wei, arXiv:cond-mat/0403409), while its gaps are usually too narrow, and its spin splittings have had only one test against measurement (Sakano et al., arXiv:1205.3005)."}, "notes": ["The bands, and so the gap, were made self-consistent with spin–orbit coupling, with no atom moved.", "The crystal has an inversion, which with time reversal keeps every level twofold, so no band's spins are split.", "Coordinates of k are in the reciprocal axes of the conventional cell.", "The remaining notes are on the crystal's structure and ground state.", "In a crystal of molecules, the gap in r²SCAN+rVV10 was typically 35 to 45% narrower than by G₀W₀ in our tests."], "structure": {"cell": {"a": 6.504, "b": 7.577, "c": 11.847, "alpha": 87.83, "beta": 91.27, "gamma": 71.13}, "sites": [["C", "2i", 0.0191, 0.4458, 0.3192], ["C", "2i", 0.1928, 0.4545, 0.257], ["C", "2i", 0.2074, 0.6372, 0.2529], ["C", "2i", 0.2125, 0.9489, 0.9132], ["C", "2i", 0.2995, 0.6653, 0.5776], ["C", "2i", 0.2995, 0.2114, 0.9118], ["C", "2i", 0.3033, 0.3907, 0.9213], ["C", "2i", 0.3794, 0.8286, 0.5491], ["C", "2i", 0.3774, 0.6918, 0.1961], ["C", "2i", 0.3855, 0.8747, 0.205], ["C", "2i", 0.4513, 0.083, 0.8493], ["C", "2i", 0.4676, 0.437, 0.8657], ["H", "2i", 0.0818, 0.9454, 0.8547], ["H", "2i", 0.1852, 0.4917, 0.9695], ["H", "2i", 0.2417, 0.8449, 0.9831], ["H", "2i", 0.2619, 0.9332, 0.4935], ["H", "2i", 0.2624, 0.6036, 0.501], ["H", "2i", 0.269, 0.9742, 0.2546], ["H", "2i", 0.3026, 0.3353, 0.218], ["H", "2i", 0.4078, 0.8946, 0.6257], ["H", "2i", 0.4175, 0.5575, 0.6312], ["H", "2i", 0.4745, 0.5769, 0.8718], ["H", "2i", 0.5326, 0.7793, 0.506], ["O", "2i", 0.1593, 0.1316, 0.9578], ["O", "2i", 0.4089, 0.9179, 0.8523], ["N", "2i", 0.0543, 0.764, 0.3072], ["S", "2i", 0.0517, 0.7522, 0.6548], ["S", "2i", 0.1098, 0.3356, 0.6342]], "relaxed_in": "r²SCAN+rVV10", "starting_structure": "a measured one from the Crystallography Open Database"}, "values": {"r²SCAN_gap_without_the_coupling_eV": 2.8, "r²SCAN_gap_with_the_coupling_eV": 2.8, "valence_top_at": "near k = (0.38, 0.33, 0.15)", "conduction_bottom_at": "near k = (0.02, −0.25, 0.04)", "valence_spin_splitting_meV": 0, "valence_spin_splitting_coefficient_α_eV_Å": 0, "conduction_spin_splitting_meV": 0, "conduction_spin_splitting_coefficient_α_eV_Å": 0}, "ground_state": {"method": "r²SCAN+rVV10", "program": "dft", "energy_above_hull_meV_per_atom": 239, "magnetic_order": "none"}, "notes_on_the_results": {"notes": ["Without the coupling, neither edge is a threefold level that lies clear of the other bands, so no split-off energy is given.", "The remaining notes are on the crystal's structure and ground state.", "Its volume ends 6% smaller than in the measured structure from which it began. The calculation leaves out thermal and zero-point expansion."]}, "run_times": {"this_property": ["r²SCAN single point, 2 runs (56 atoms): 6 s (18 k-points) and 13 s (80 k-points) on 16 vCPUs (AMD EPYC).", "r²SCAN single point with band energies, 3 runs (56 atoms, 18 k-points): from 8 s (bands at 15 k-points) to 24 s (bands at 111 k-points) on 16 vCPUs (AMD EPYC), summing to 43 s.", "r²SCAN+SOC single point with band energies (56 atoms, 18 k-points, with a search for the band edges over many further k-points): 25 s on 16 vCPUs (AMD EPYC).", "Together these used 23 vCPU-minutes."]}}